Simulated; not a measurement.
{"material": "monolayer PtTe₂ on Bi(0001)", "family": "contacts to monolayer semiconductors", "design": {"channel": "1T-PtTe2", "contact": "Bi", "face": null}, "system": "monolayer PtTe₂ on Bi(0001)", "channel": "PtTe₂", "contact": "Bi", "contact_structure": "arsenic type", "contact_face": "(0001)", "method": "One unstrained sheet on a slab of the contact, relaxed in r²SCAN+rVV10 by our DFT code, with 0.1 eV of Gaussian smearing, from a structure that the learned potential PET-MAD had chosen and relaxed. The free sheet's HSE06 band edges, with spin–orbit shifts from r²SCAN in VASP, are placed by the electrostatic potential at the sheet's innermost atoms. The values are the cells' weighted mean.", "check_against_measurements": {"summary": "Against published spectra of 18 monolayers on clean conductors (such as those of Bruix et al.), hole barriers were 0.20 eV off (root mean square, and 0.64 at worst), and the change from one channel to another 0.13 eV off, while three monolayer transistors' electron barriers (Xing et al. and Liu et al.) were 0.16 to 0.63 eV under the calculated ones. The change from one contact to another is much less sure: in those spectra it was 0.23 eV off, no better than predicting no change (0.20), and in devices, mostly of thicker flakes that were calculated as one sheet, it was 0.34 eV off against 0.42, a gain that rests on one laboratory's series, with only 5 of 14 large calculated changes measured at half their size or more. One more measured contact gave no result, as its relaxation didn't settle. A later comparison, with one spectrum each of MoSSe, WSSe, PtTe₂, phosphorene, arsenene and PbI₂ (such as that of Sakano et al.), was worse: their hole barriers were 0.38 eV off (0.73 for phosphorene), and a change of channel 0.41 eV, against 0.73 for predicting none. Beyond those, only the dichalcogenides of Mo and W, PtSe₂, InSe and GaSe were compared. The other properties, the metallic compounds and most of the other contacts weren't.", "properties": {"electron barrier": {"bar": "missed, with an error of 0.23 eV in a change of contact in spectra, against 0.20 for predicting no change, though it met the bar in devices and, over all the spectra, for a change of channel", "least_change_taken_as_resolved": "0.45 eV"}, "hole barrier": {"bar": "missed, with an error of 0.23 eV in a change of contact in spectra, against 0.20 for predicting no change, though it met the bar in devices and, over all the spectra, for a change of channel", "least_change_taken_as_resolved": "0.45 eV"}}, "failed": {"a barrier's change between two contacts, against spectra": "an error in a change of 0.23 eV, against a bar of 0.40 and 0.20 for predicting no change, though it beat that against devices"}}, "limits": "This is an ideal, clean and static contact to an undoped sheet, unlike a metal that is evaporated straight onto one. The free sheet's edges are moved rigidly, which leaves out the contact's screening of the gap and the mixing of their states. Barriers read from transistors can be far lower. Only pure Fe, Co and Ni have spin, and no charge density wave is looked for. The sheet can shift one thin slab's work function by up to about 0.3 eV.", "definitions": "The electron barrier is the sheet's conduction edge less the Fermi level, and the hole barrier the Fermi level less its valence edge. The spacing is between the two facing planes of atoms. The work of separation parts the two without letting either relax.", "free_sheet": {"structure": "1T", "lattice_A": [3.959, 3.959], "ionisation_energy_eV": 4.578, "electron_affinity_eV": 3.926}, "values": {"electron_barrier_eV": 0.445, "hole_barrier_eV": 0.206, "work_function_of_slab_underside_eV": 4.164, "vacuum_level_change_on_adding_sheet_eV": 0.169, "rigid_work_of_separation_J_per_m2": 0.359, "spacing_between_outer_planes_A": 3.104}, "cells": [{"contact_thickness": "6 planes", "contact_strains": [0.0114, 0.0114], "area_A2": 54.28, "weight": 0.5, "values": {"electron_barrier_eV": 0.455, "hole_barrier_eV": 0.196, "work_function_of_slab_underside_eV": 4.159, "vacuum_level_change_on_adding_sheet_eV": 0.179, "rigid_work_of_separation_J_per_m2": 0.366, "spacing_between_outer_planes_A": 3.064}, "largest_force_eV_per_A": 0.035, "structure_from_learned_potential": {"cell_A": [[7.917, 0.0, 0.0], [-3.959, 6.856, 0.0], [0.0, 0.0, 29.757]], "symbols": ["Te", "Pt", "Te", "Te", "Pt", "Te", "Te", "Pt", "Te", "Te", "Pt", "Te", "Bi", "Bi", "Bi", "Bi", "Bi", "Bi", "Bi", "Bi", "Bi", "Bi", "Bi", "Bi", "Bi", "Bi", "Bi", "Bi", "Bi", "Bi"], "positions_A": [[5.71, 0.016, 22.757], [5.707, 2.309, 21.33], [7.692, 1.18, 19.913], [3.735, 3.474, 22.755], [3.746, 5.746, 21.325], [5.715, 4.59, 19.879], [9.699, 0.018, 22.752], [9.687, 2.306, 21.323], [11.66, 1.13, 19.917], [7.697, 3.414, 22.757], [7.702, 5.707, 21.331], [9.697, 4.594, 19.889], [0.014, -0.05, 16.742], [3.969, 2.335, 16.744], [-0.048, 4.567, 16.799], [1.296, 2.296, 15.213], [-2.613, 4.57, 15.113], [1.297, 6.84, 15.212], [2.639, 4.571, 12.703], [2.639, 0.0, 12.703], [-1.32, 2.286, 12.703], [0.0, 0.0, 11.127], [3.959, 2.286, 11.127], [0.0, 4.571, 11.127], [1.32, 2.286, 8.584], [-2.639, 4.571, 8.584], [1.32, 6.856, 8.584], [2.639, 4.571, 7.0], [2.639, 0.0, 7.0], [-1.32, 2.286, 7.0]]}, "structure_after_dft": {"cell_A": [[7.917, 0.0, 0.0], [-3.959, 6.856, 0.0], [0.0, 0.0, 29.757]], "symbols": ["Te", "Pt", "Te", "Te", "Pt", "Te", "Te", "Pt", "Te", "Te", "Pt", "Te", "Bi", "Bi", "Bi", "Bi", "Bi", "Bi", "Bi", "Bi", "Bi", "Bi", "Bi", "Bi", "Bi", "Bi", "Bi", "Bi", "Bi", "Bi"], "positions_A": [[5.526, 0.013, 22.627], [5.505, 2.303, 21.219], [7.491, 1.189, 19.818], [3.531, 3.473, 22.625], [3.566, 5.753, 21.216], [5.527, 4.585, 19.79], [9.523, 0.022, 22.622], [9.499, 2.3, 21.197], [11.464, 1.111, 19.818], [7.509, 3.396, 22.627], [7.521, 5.692, 21.223], [9.524, 4.592, 19.8], [0.067, -0.089, 16.727], [4.007, 2.386, 16.731], [-0.077, 4.563, 16.769], [1.322, 2.293, 15.222], [-2.602, 4.569, 15.023], [1.324, 6.856, 15.24], [2.639, 4.571, 12.77], [2.639, 0.0, 12.77], [-1.32, 2.286, 12.77], [0.0, 0.0, 11.183], [3.959, 2.286, 11.183], [0.0, 4.571, 11.183], [1.32, 2.286, 8.767], [-2.639, 4.571, 8.767], [1.32, 6.856, 8.767], [2.639, 4.571, 7.172], [2.639, 0.0, 7.172], [-1.32, 2.286, 7.172]]}}, {"contact_thickness": "8 planes", "contact_strains": [0.0114, 0.0114], "area_A2": 54.28, "weight": 0.5, "values": {"electron_barrier_eV": 0.436, "hole_barrier_eV": 0.215, "work_function_of_slab_underside_eV": 4.168, "vacuum_level_change_on_adding_sheet_eV": 0.158, "rigid_work_of_separation_J_per_m2": 0.352, "spacing_between_outer_planes_A": 3.145}, "largest_force_eV_per_A": 0.04, "structure_from_learned_potential": {"cell_A": [[7.917, 0.0, 0.0], [-3.959, 6.856, 0.0], [0.0, 0.0, 33.782]], "symbols": ["Te", "Pt", "Te", "Te", "Pt", "Te", "Te", "Pt", "Te", "Te", "Pt", "Te", "Bi", "Bi", "Bi", "Bi", "Bi", "Bi", "Bi", "Bi", "Bi", "Bi", "Bi", "Bi", "Bi", "Bi", "Bi", "Bi", "Bi", "Bi", "Bi", "Bi", "Bi", "Bi", "Bi", "Bi"], "positions_A": [[3.959, 6.838, 26.782], [3.959, 9.114, 25.349], [5.945, 7.978, 23.906], [1.978, 10.265, 26.776], [1.971, 12.557, 25.35], [3.961, 11.409, 23.974], [7.918, 6.841, 26.776], [7.917, 9.124, 25.347], [9.895, 7.986, 23.907], [5.939, 10.265, 26.776], [5.946, 12.559, 25.35], [7.915, 11.406, 23.907], [-0.006, -0.004, 20.87], [3.956, 2.283, 20.855], [-0.007, 4.57, 20.7], [1.349, 2.219, 19.224], [5.2, 4.57, 19.222], [1.35, 6.915, 19.222], [2.639, 4.571, 16.777], [-1.32, 6.856, 16.777], [-1.32, 2.286, 16.777], [7.917, 0.0, 15.199], [3.959, 2.286, 15.199], [0.0, 4.571, 15.199], [1.32, 2.286, 12.711], [5.278, 4.571, 12.711], [1.32, 6.856, 12.711], [2.639, 4.571, 11.138], [2.639, 0.0, 11.138], [6.598, 2.286, 11.138], [7.917, 0.0, 8.587], [3.959, 2.286, 8.587], [0.0, 4.571, 8.587], [1.32, 2.286, 7.0], [5.278, 4.571, 7.0], [5.278, 0.0, 7.0]]}, "structure_after_dft": {"cell_A": [[7.917, 0.0, 0.0], [-3.959, 6.856, 0.0], [0.0, 0.0, 33.782]], "symbols": ["Te", "Pt", "Te", "Te", "Pt", "Te", "Te", "Pt", "Te", "Te", "Pt", "Te", "Bi", "Bi", "Bi", "Bi", "Bi", "Bi", "Bi", "Bi", "Bi", "Bi", "Bi", "Bi", "Bi", "Bi", "Bi", "Bi", "Bi", "Bi", "Bi", "Bi", "Bi", "Bi", "Bi", "Bi"], "positions_A": [[3.952, 6.828, 26.735], [3.947, 9.104, 25.313], [5.936, 7.976, 23.897], [1.973, 10.266, 26.72], [1.966, 12.552, 25.313], [3.951, 11.4, 23.952], [7.916, 6.826, 26.72], [7.909, 9.116, 25.321], [9.883, 7.975, 23.897], [5.922, 10.254, 26.72], [5.941, 12.545, 25.314], [7.909, 11.395, 23.897], [-0.001, 0.0, 20.846], [3.959, 2.286, 20.82], [-0.0, 4.572, 20.632], [1.35, 2.216, 19.182], [5.201, 4.58, 19.181], [1.364, 6.918, 19.181], [2.639, 4.571, 16.748], [-1.32, 6.856, 16.748], [-1.32, 2.286, 16.748], [7.917, 0.0, 15.153], [3.959, 2.286, 15.153], [0.0, 4.571, 15.153], [1.32, 2.286, 12.746], [5.278, 4.571, 12.746], [1.32, 6.856, 12.746], [2.639, 4.571, 11.157], [2.639, 0.0, 11.157], [6.598, 2.286, 11.157], [7.917, 0.0, 8.703], [3.959, 2.286, 8.703], [0.0, 4.571, 8.703], [1.32, 2.286, 7.108], [5.278, 4.571, 7.108], [5.278, 0.0, 7.108]]}}], "run_times": ["starting structure from the learned potential PET-MAD, 2 runs (30 to 36 atoms): 20 to 25 s each on 16 vCPUs (AMD EPYC).", "r²SCAN+rVV10 relaxation in our DFT code, 2 runs (30 to 36 atoms): 123 to 162 s each on 16 vCPUs (AMD EPYC).", "r²SCAN+rVV10 single point in our DFT code, 2 runs (30 to 36 atoms): 68 to 160 s each on 16 vCPUs (AMD EPYC, Intel Xeon).", "r²SCAN+rVV10 single points on the whole and its two parts in our DFT code, 2 runs (30 to 36 atoms): 45 to 51 s each on 16 vCPUs (AMD EPYC)."]}